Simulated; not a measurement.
{"formula": "Na3Sc2(PO4)3", "space_group": "Cc", "property": "effective masses", "method": {"name": "r²SCAN without spin–orbit coupling or phonons, as the bare bands' conductivity masses, averaged over each edge's carriers at 300 K", "program": "The DFT code and BoltzTraP2 26.3.1"}, "notes": ["A carrier's mass is the harmonic mean over directions.", "The distance to the next band is the least at one k-point, among the states within 0.1 eV of the edge.", "A density-of-states mass gives the effective density of states at 300 K, and can lie under the conductivity mass where a band isn't parabolic.", "Coordinates of k are in the reciprocal axes of the conventional cell.", "The remaining notes are on the crystal's structure and ground state.", "The gap in r²SCAN is typically 20 to 30% too narrow, by our tests."], "caution": "Some of these results are doubtful; see the notes after them.", "structure": {"cell": {"a": 15.402, "b": 8.931, "c": 9.108, "beta": 123.4}, "sites": [["Na", "4a", 0, 0.075, 0], ["Na", "4a", 0.1398, 0.3514, 0.7616], ["Na", "4a", 0.3339, 0.1098, 0.0841], ["Sc", "4a", 0.2274, 0.2531, 0.2667], ["Sc", "4a", 0.4261, 0.247, 0.8708], ["P", "4a", 0.1866, 0.1096, 0.5823], ["P", "4a", 0.3308, 0.4543, 0.0719], ["P", "4a", 0.4686, 0.1095, 0.5602], ["O", "4a", 0.072, 0.3136, 0.1208], ["O", "4a", 0.0813, 0.1787, 0.5265], ["O", "4a", 0.1814, 0.0607, 0.1039], ["O", "4a", 0.2129, 0.1336, 0.4448], ["O", "4a", 0.2539, 0.348, 0.0781], ["O", "4a", 0.2672, 0.4506, 0.4045], ["O", "4a", 0.27, 0.1815, 0.7602], ["O", "4a", 0.3845, 0.1831, 0.3856], ["O", "4a", 0.3903, 0.4472, 0.7361], ["O", "4a", 0.4111, 0.3601, 0.0615], ["O", "4a", 0.4409, 0.1271, 0.6972], ["O", "4a", 0.4759, 0.0603, 0.0397]], "relaxed_in": "r²SCAN", "starting_structure": "a calculated one from the Materials Project"}, "values": {"electron_mass_mₑ": 9.6, "electron_masses_by_direction_mₑ": {"at 7° from the normal to the ab plane": 7.1, "along b": 11, "at 7° from a": 12}, "electron_density_of_states_mass_mₑ": 6.3, "effective_density_of_conduction_states_at_300_K_per_cm3": 4e+20, "conduction_bottom_at": "zone-boundary point k = (1, 0, 0)", "distance_to_the_next_conduction_band_eV": 0.0, "hole_mass_mₑ": 4.8, "hole_masses_by_direction_mₑ": {"at 8° from a": 3.5, "along b": 4.0, "at 8° from the normal to the ab plane": 11}, "hole_density_of_states_mass_mₑ": 4.6, "effective_density_of_valence_states_at_300_K_per_cm3": 2.5e+20, "valence_top_at": "Γ", "distance_to_the_next_valence_band_eV": 0.0}, "ground_state": {"method": "r²SCAN", "program": "dft", "energy_above_hull_meV_per_atom": 0, "magnetic_order": "none"}, "notes_on_the_results": {"notes": ["HSE06 puts the conduction bottom at Γ, so the electrons' masses may differ from these."], "on_the_method": {"known_error": "We have no test on bands as narrow as its electrons' and holes', whose masses depend strongly on the functional, and whose real carriers often hop as small polarons."}}, "run_times": {"this_property": ["r²SCAN single point with band energies, 5 runs (40 atoms, 24 k-points): from 23 s (bands at 33 k-points) to 3.1 min (bands at 320 k-points) on 16 vCPUs (AMD EPYC), summing to 8.9 min.", "BoltzTraP2, band interpolation and Boltzmann transport (40 atoms, 22 bands, 245 irreducible k-points): 8 s on 4 vCPUs (AMD EPYC).", "Together these used 2.4 vCPU-hours."]}}